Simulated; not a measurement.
{"formula": "YCuSn", "space_group": "Pnma", "property": "relaxed structure and formation energy", "method": {"name": "r²SCAN", "program": "dft", "known_error": "On alloys and other crystals with few anions or none in our tests, it missed measured formation enthalpies by 0.05 eV per atom and volumes by 1.5% on average. Its competing phases and elements may have used any of our builds. Put on one zero, their energies agreed within 0.13 meV per atom in nine of ten, but about one magnetic run in fifty ended in another state."}, "notes": ["A learned potential took the relaxation's first steps, and DFT finished it. No distortion of lower symmetry was looked for, except any that an order of spins or orbitals brings, so the crystal may be unstable against one.", "The values with spin–orbit coupling rest on a further run, with no atom moved. All the others leave it out.", "The hull is built from a list of measured and predicted phases of these elements, in the same method. Most of those were relaxed by a learned potential and then loosely by DFT, which in a few left the potential's cell as it was.", "In our tests the cohesive energies of 22 transition metals missed by 0.4 eV per atom on average, and a compound carries its elements' errors in proportion.", "The states at the Fermi level are averaged over about 0.1 eV.", "The formation energy is relative to hcp Y (ferromagnetic in r²SCAN, unlike the real metal; the moments lower that metal by about 40 meV per Y atom), fcc Cu and grey Sn.", "r²SCAN puts grey tin, the reference for Sn, about 0.1 eV per atom too far below white tin, the metal (against the real difference in Mehl et al., arXiv:2010.07168). So a metal's formation energy can be about 0.1 eV too high for each Sn atom, as our fit to measured intermetallics also finds, with a wide scatter. That changes its energy above the hull only where elemental Sn is a competing phase."], "structure": {"cell": {"a": 7.346, "b": 4.505, "c": 7.76}, "sites": [["Y", "4c", 0.0044, 0.25, 0.2166], ["Cu", "4c", 0.3181, 0.25, 0.9193], ["Sn", "4c", 0.219, 0.25, 0.5904]], "relaxed_in": "r²SCAN", "before_relaxation": {"source": "a calculated one from the Open Quantum Materials Database", "space_group": "Pnma", "cell": {"a": 7.298, "b": 4.529, "c": 7.785}, "sites": [["Y", "4c", 0.0052, 0.25, 0.2156], ["Cu", "4c", 0.3183, 0.25, 0.9196], ["Sn", "4c", 0.218, 0.25, 0.5908]]}}, "values": {"formation_energy_eV_per_atom": -0.641, "energy_above_hull_meV_per_atom": 40, "cohesive_energy_eV_per_atom": 4.4, "band_gap_eV": 0.0, "states_at_fermi_level_per_eV_per_atom": 0.3, "unenhanced_sommerfeld_coefficient_mJ_per_K2_per_mol_of_atoms": 0.7, "density_g_per_cm3": 7.01, "volume_Å3_per_atom": 21.4, "magnetic_order": "none", "formation_energy_with_spin_orbit_eV_per_atom": -0.642, "band_gap_with_spin_orbit_eV": 0.0, "states_at_fermi_level_with_spin_orbit_per_eV_per_atom": 0.3, "dimensions_of_bonding": 3, "is_polar": false, "nearest_neighbours_Å": {"Cu–Sn": 2.63, "Y–Cu": 3.04}, "neighbours": {"Y": "6 Cu at 3.04 to 3.43 Å, 6 Sn at 3.16 to 3.30 Å and 2 Y at 3.71 Å", "Cu": "4 Sn (2 at 2.63, 1 at 2.65 and 1 at 2.95 Å) and 6 Y at 3.04 to 3.43 Å", "Sn": "4 Cu (2 at 2.63, 1 at 2.65 and 1 at 2.95 Å) and 6 Y at 3.16 to 3.30 Å"}, "shortest_distances_of_other_pairs_Å": {"Cu–Cu": 3.71}, "lowest_mixture_of_other_formulas": [{"formula": "Y3Cu4Sn4", "space_group": "Immm", "share_of_atoms": 0.589, "formation_energy_eV_per_atom": -0.567, "structure_is_from": "the Materials Project"}, {"formula": "Y5Sn4", "space_group": "Pnma", "share_of_atoms": 0.268, "formation_energy_eV_per_atom": -0.891, "structure_is_from": "the Materials Project"}, {"formula": "YCu5", "space_group": "P6/mmm", "share_of_atoms": 0.143, "formation_energy_eV_per_atom": -0.194, "structure_is_from": "the Materials Project"}], "energy_above_that_mixture_meV_per_atom": -41}, "notes_on_the_results": {"notes": ["The crystal lies 40 meV per atom above another structure of this formula, one from our own calculations in space group F-43m. That structure has a formation energy of −0.681 eV per atom and 22.4 Å³ per atom, and is listed with 3 atoms in its primitive cell. On its own mesh of k-points, that structure's gap is zero in r²SCAN.", "No lower state came from starting with parallel or opposed spins.", "Its electrons could fill whole bands, but these overlap the next by at least 1.11 eV."]}, "run_times": {"relaxation_and_ground_state": ["The learned potential PET-MAD, first guess at the structure, which DFT may not use (12 atoms): 8 s on 4 vCPUs (Intel Xeon).", "r²SCAN single point, 7 runs (12 atoms): from 13 s (128 k-points, light settings) to 53 s (128 k-points, spin-polarised, light settings) on 4 vCPUs (Intel Xeon), summing to 3.5 min.", "r²SCAN single point, 4 runs: from 5 s (12 atoms, 128 k-points, spin-polarised, light settings) to 42 s (24 atoms, 64 k-points, spin-polarised, light settings) on 16 vCPUs, summing to 89 s.", "r²SCAN relaxation (12 atoms, 160 k-points, 5 steps): 6 s on 16 vCPUs (AMD EPYC).", "r²SCAN single point with band energies (12 atoms, 168 k-points, bands at 170 k-points): 14 s on 16 vCPUs (Intel Xeon).", "r²SCAN single point with density of states (12 atoms, 108 k-points, 864-point k-mesh for the density of states): 13 s on 16 vCPUs (Intel Xeon).", "r²SCAN+SOC single point with density of states (12 atoms, 108 k-points, 864-point k-mesh for the density of states): 53 s on 16 vCPUs (Intel Xeon).", "Together these used 61 vCPU-minutes."]}}